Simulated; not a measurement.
{"formula": "Rb2LiCuH4", "space_group": "Fddd", "property": "electric field gradients and quadrupole couplings", "method": {"name": "r²SCAN", "program": "dft", "known_error": "In our tests on 74 crystals, 83 quadrupole couplings of various elements lay typically 10% from the measured ones, and within 25% four times in five, though small ones can be far off."}, "notes": ["The gradients are for atoms at rest. Vzz is the tensor's principal value of largest size. A coupling is the size of eQVzz/h, for the isotope's tabulated quadrupole moment Q (Stone, IAEA, INDC(NDS)-0833, 2021).", "Our tests had no ²H.", "The remaining notes are on the crystal's structure and ground state.", "The gap in r²SCAN is typically 20 to 30% too narrow, by our tests."], "caution": "Some of these results are doubtful; see the notes after them.", "structure": {"origin_choice": 2, "cell": {"a": 4.706, "b": 11.464, "c": 20.906}, "sites": [["Rb", "16g", 0.125, 0.125, 0.2978], ["Li", "8a", 0.125, 0.125, 0.125], ["Cu", "8b", 0.125, 0.125, 0.625], ["H", "32h", 0.0933, 0.2924, 0.8325]], "relaxed_in": "r²SCAN", "starting_structure": "a calculated one from the Alexandria database"}, "values": {"sites": {"Rb": {"Vzz_1e21_V_per_m2": -4.83, "asymmetry": 0.9, "isotope": "87Rb", "quadrupole_coupling_size_MHz": 15.6, "highest_NQR_line_MHz": 8.79}, "Li": {"Vzz_1e21_V_per_m2": -0.26, "asymmetry": 0.07, "isotope": "7Li", "quadrupole_coupling_size_MHz": 0.251, "highest_NQR_line_MHz": 0.126}, "Cu": {"Vzz_1e21_V_per_m2": -1.45, "asymmetry": 0.26, "Vzz_axis": "along a", "isotope": "63Cu", "quadrupole_coupling_size_MHz": 7.72, "highest_NQR_line_MHz": 3.9}, "H": {"Vzz_1e21_V_per_m2": 0.51, "asymmetry": 0.6, "isotope": "2H", "quadrupole_coupling_size_MHz": 0.035, "highest_NQR_line_MHz": 0.032}}}, "ground_state": {"method": "r²SCAN", "program": "dft", "energy_above_hull_meV_per_atom": 0, "magnetic_order": "none"}, "notes_on_the_results": {"notes": ["By Löwdin's projections, Cu's d orbitals hold 9.82 electrons, and dxy + dx²−y² − (dxz + dyz)/2 − dz² is +0.02, with z along the axis of Vzz. These counts move charge from anions to cations, so they compare only between sites with like neighbours, and to about 0.03 electron. A positive imbalance makes Vzz more positive, but uneven p orbitals, which aren't counted, often outweigh it.", "Where the asymmetry is near 1, Vzz's sign and axis say little."]}, "run_times": {"this_property": ["r²SCAN single point with electric field gradients (16 atoms, 160 k-points): 22 s on 4 vCPUs (Intel Xeon).", "r²SCAN single point (16 atoms, 160 k-points): 28 s on 4 vCPUs (Intel Xeon).", "Together these used 3.3 vCPU-minutes."]}}